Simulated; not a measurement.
{"material": "amorphous SiO₂/largely crystalline HfO₂ with an oxide layer of 75% Ga and 25% La", "family": "dipole layers between amorphous silica and largely crystalline hafnia", "design": {"dopant": "Ga", "codopant": "La", "share": 25}, "added_cations_1e14_per_cm2": {"Ga": 5.44, "La": 1.81}, "method": "Learned potentials made this structure. NEP89 quenched the two films, and PET-MAD relaxed them, and then, with every mass set to 25 u, melted the middle of the stack at 5000 K, held it at 3200 K for 4.5 ps, cooled it to 1400 K in 9 ps and then to 100 K, and relaxed it. r²SCAN at 500 eV (PAW, Γ point, dipole correction) then relaxed it for up to 12 steps, towards 0.12 eV/Å. Atoms tagged 0 stayed where the potentials put them, and those tagged 2 moved as one body. The undoped stacks' and crystalline oxides' values were calculated beforehand in the DFT code, with the same PAW files. A threshold shift is the vacuum step of a blank, which is the same stack with a layer of HfO₂, less this stack's.", "check_against_measurements": "This method missed its check: for six elements, differences between mean shifts were 0.32 V off, where 0.25 was allowed and predicting no change gives 0.44. That supports a large change's direction, and not its size. The other quantities are unchecked. No measured shift was compared for Ga.", "limits": "There is no silicon channel, gate metal or fixed charge, and the layer was put at the interface by hand. The potentials have no explicit long-range electrostatics. PET-MAD's energies favour large dipoles more than r²SCAN's do, so it probably exaggerates differences between layers. The slab's free faces can set its gap. The melt's height is fixed by an assumed volume for each oxide, which the added thickness mostly repeats.", "note": "This is one small glass. Its step scatters from glass to glass by 0.6 to 1.2 V, depending on the layer, so only the mean of many is a prediction. A state's shares are as the DFT code divides it among the atoms, and another division would give other shares.", "zero_of_the_shifts": "The blank only adds HfO₂ to HfO₂, which should shift nothing, yet its vacuum step lies 0.26 ± 0.05 V from that of the stack with no layer, for an unknown cause. So the zero of these shifts is unsure by about that much, and those from the blank were mostly more negative than the measured ones. This layer's mean shift is negative from the blank and positive from the stack with no layer, so the calculation doesn't show which way it moves a threshold.", "threshold_shift_of_all_cells_V": {"mean": -0.151, "standard_error": 0.07, "cells": 128, "mean_from_the_stack_with_no_layer": 0.114}, "r2SCAN": {"vacuum_step_hafnia_less_silica_eV": -0.83, "slab_gap_eV": 3.447, "highest_filled_state_shares": {"Si": 0.0, "O": 0.94, "Hf": 0.06, "Ga": 0.0, "La": 0.0}, "lowest_empty_state_shares": {"Si": 0.0, "O": 0.4, "Hf": 0.6, "Ga": 0.0, "La": 0.0}, "threshold_shift_V": -0.331, "largest_force_left_eV_per_angstrom": 0.203, "dopants": {"Ga": {"effective_coordination_number": 4.02, "oxygen_bond_angstrom": 1.863, "share_of_its_oxygens_on_Si": 0.48, "share_of_its_oxygens_on_Hf": 0.52}, "La": {"effective_coordination_number": 6.03, "oxygen_bond_angstrom": 2.51, "share_of_its_oxygens_on_Si": 0.36, "share_of_its_oxygens_on_Hf": 0.71}}, "Si_O_Si_bridges": 41, "oxygens_on_one_Si": 13, "O_O_bonds": 0}, "structure_from_the_learned_potentials": {"cell_angstrom": [10.5, 10.5, 29.0], "elements": "Si Si O O Si O Si O Si Si O O O O O O Si O O Si O O Si O O O O O Si O O O O Si O O Si Si O O Si O Si Si O O Si Si O O O O O O Si O O O O O O O Si O O Si O Si Si O O Si O O O O O O Hf O Hf O O O Hf O O O O O O O Hf O O Hf O O O Hf O Hf Hf Hf Hf O Hf O Hf Hf O Hf O O O O O Hf O O Hf Hf O O Hf Hf O O O O O O O O O Hf Hf O O O Hf O Hf Hf Ga O O Ga O O O O O O O O Ga Ga La O Ga La Ga O", "tags": "01010000111000011101111001001111111001100001110001010110001110011110111022211112211121111122122211112122122121122121211221212111121112221121111211111111111111111111", "positions_angstrom": [[4.026, 0.804, 6.118], [1.618, 10.024, 14.341], [7.85, 9.579, 5.272], [7.724, 4.387, 9.461], [6.425, 9.243, 6.03], [7.815, 1.216, 8.486], [9.622, 6.257, 5.947], [5.628, 2.714, 8.765], [4.584, 6.719, 10.697], [2.459, 2.76, 10.795], [1.472, 4.005, 11.217], [0.784, 2.546, 5.427], [5.471, 4.987, 5.478], [0.204, 5.222, 5.247], [9.85, 6.064, 7.566], [7.445, 6.821, 10.249], [6.396, 1.449, 9.414], [5.338, 8.784, 14.241], [6.724, 6.075, 7.539], [6.955, 5.767, 9.12], [10.216, 4.014, 9.18], [3.746, 3.58, 10.242], [9.123, 4.144, 10.295], [9.876, 7.841, 5.6], [8.093, 5.905, 5.438], [1.102, 6.347, 12.425], [2.8, 4.302, 5.366], [1.184, 4.244, 7.44], [8.434, 6.606, 11.61], [7.725, 2.08, 13.402], [1.254, 6.108, 9.587], [2.021, 1.902, 9.468], [8.477, 9.714, 15.512], [4.671, 3.953, 9.044], [5.392, 5.4, 9.719], [3.598, 0.368, 7.651], [8.024, 10.09, 8.395], [1.694, 5.618, 11.12], [5.318, 7.146, 12.092], [4.524, 2.376, 5.962], [1.084, 0.961, 5.73], [5.212, 10.276, 5.646], [9.383, 9.387, 5.842], [8.233, 9.433, 11.449], [9.495, 5.529, 11.053], [4.536, 7.858, 9.611], [1.238, 4.073, 5.828], [2.177, 0.593, 8.44], [4.113, 4.438, 7.619], [5.441, 0.206, 9.574], [6.049, 7.687, 5.631], [3.266, 5.973, 11.15], [2.629, 0.649, 5.25], [8.236, 9.472, 9.847], [8.119, 1.788, 11.869], [6.734, 9.429, 7.632], [9.28, 9.691, 7.447], [1.032, 0.646, 7.318], [6.834, 1.858, 10.927], [2.911, 1.99, 12.118], [2.319, 9.859, 9.47], [10.432, 10.447, 5.149], [4.257, 4.004, 6.061], [8.884, 0.342, 11.945], [5.859, 4.66, 14.366], [1.325, 7.099, 13.864], [9.038, 8.091, 11.89], [0.467, 5.274, 8.46], [5.358, 8.74, 12.598], [7.832, 5.938, 12.918], [7.91, 3.476, 15.484], [6.55, 6.152, 5.945], [5.405, 9.791, 23.039], [7.87, 8.372, 21.697], [2.855, 9.915, 23.153], [1.252, 10.029, 19.377], [3.934, 9.964, 19.072], [3.881, 2.877, 19.011], [5.06, 1.179, 18.781], [10.378, 9.943, 23.196], [9.706, 1.368, 22.843], [3.992, 8.922, 16.707], [0.126, 8.281, 21.13], [6.788, 9.351, 12.13], [9.474, 4.706, 22.71], [1.196, 3.002, 19.489], [1.456, 4.797, 17.556], [9.28, 6.575, 19.42], [9.218, 8.118, 17.375], [9.208, 3.035, 19.199], [2.966, 6.572, 23.08], [7.895, 4.52, 21.526], [7.931, 3.285, 17.603], [0.47, 3.031, 22.989], [8.339, 6.398, 23.17], [6.626, 9.976, 21.47], [6.386, 2.808, 18.808], [5.283, 8.358, 20.931], [5.276, 4.929, 20.986], [4.872, 10.314, 15.557], [5.434, 1.316, 21.234], [5.135, 8.321, 18.893], [4.11, 8.255, 22.591], [1.8, 3.027, 21.464], [7.878, 9.938, 17.582], [2.622, 8.282, 21.177], [1.511, 9.978, 21.546], [3.741, 1.109, 17.077], [4.162, 1.068, 22.844], [10.364, 1.337, 18.989], [4.078, 6.591, 18.505], [9.532, 8.047, 22.748], [0.279, 6.458, 23.052], [1.254, 6.45, 19.489], [2.7, 4.82, 21.236], [0.088, 1.152, 21.114], [5.687, 1.759, 23.851], [5.086, 4.553, 18.871], [6.206, 0.526, 16.972], [8.557, 2.978, 23.552], [6.836, 6.347, 21.653], [2.612, 3.041, 17.192], [7.945, 0.888, 22.122], [8.83, 1.369, 17.309], [4.229, 4.956, 22.745], [7.85, 6.544, 17.951], [1.176, 1.402, 17.485], [1.57, 8.069, 17.678], [2.587, 6.502, 14.706], [3.386, 3.032, 22.914], [10.422, 7.016, 14.682], [4.046, 4.517, 17.038], [1.612, 8.658, 13.504], [5.458, 6.784, 23.027], [2.64, 1.164, 21.322], [1.593, 6.482, 21.482], [10.481, 4.717, 19.054], [6.612, 8.254, 17.508], [5.918, 4.311, 23.531], [0.158, 4.78, 21.124], [2.334, 10.04, 17.557], [9.27, 10.001, 19.075], [10.488, 8.239, 19.004], [6.747, 2.825, 22.612], [2.319, 6.396, 17.955], [5.045, 1.698, 14.473], [0.744, 0.702, 13.684], [3.181, 1.956, 13.899], [2.436, 2.913, 15.237], [1.092, 9.851, 15.866], [6.585, 4.97, 17.545], [6.546, 10.145, 19.383], [7.778, 6.678, 15.701], [4.163, 9.517, 11.896], [6.583, 6.671, 19.566], [9.134, 2.92, 11.329], [6.376, 2.894, 14.415], [9.143, 7.977, 15.466], [4.618, 6.355, 15.508], [9.138, 4.911, 17.512], [4.041, 9.603, 10.054], [9.56, 1.226, 14.959], [7.628, 5.265, 14.584], [3.141, 0.13, 14.456]]}, "structure_after_r2SCAN": {"cell_angstrom": [10.5, 10.5, 29.0], "elements": "Si Si O O Si O Si O Si Si O O O O O O Si O O Si O O Si O O O O O Si O O O O Si O O Si Si O O Si O Si Si O O Si Si O O O O O O Si O O O O O O O Si O O Si O Si Si O O Si O O O O O O Hf O Hf O O O Hf O O O O O O O Hf O O Hf O O O Hf O Hf Hf Hf Hf O Hf O Hf Hf O Hf O O O O O Hf O O Hf Hf O O Hf Hf O O O O O O O O O Hf Hf O O O Hf O Hf Hf Ga O O Ga O O O O O O O O Ga Ga La O Ga La Ga O", "tags": "01010000111000011101111001001111111001100001110001010110001110011110111022211112211121111122122211112122122121122121211221212111121112221121111211111111111111111111", "positions_angstrom": [[4.026, 0.804, 6.118], [1.409, 9.997, 13.927], [7.85, 9.579, 5.272], [7.705, 4.414, 9.479], [6.425, 9.243, 6.03], [7.815, 1.216, 8.486], [9.622, 6.257, 5.947], [5.628, 2.714, 8.765], [4.523, 6.708, 10.658], [2.41, 2.764, 10.71], [1.423, 3.975, 11.189], [0.784, 2.546, 5.427], [5.471, 4.987, 5.478], [0.204, 5.222, 5.247], [9.85, 6.064, 7.566], [7.433, 6.878, 10.167], [6.388, 1.445, 9.391], [5.164, 8.804, 14.138], [6.724, 6.075, 7.539], [6.931, 5.777, 9.11], [10.193, 4.008, 9.169], [3.7, 3.613, 10.211], [9.112, 4.184, 10.297], [9.876, 7.841, 5.6], [8.093, 5.905, 5.438], [1.106, 6.131, 12.587], [2.8, 4.302, 5.366], [1.184, 4.244, 7.44], [8.405, 6.635, 11.512], [7.546, 1.995, 13.349], [1.255, 6.088, 9.611], [1.999, 1.936, 9.376], [8.191, 9.9, 15.213], [4.665, 3.947, 9.039], [5.371, 5.398, 9.716], [3.598, 0.368, 7.651], [8.024, 10.09, 8.395], [1.652, 5.583, 11.16], [5.29, 7.166, 12.026], [4.524, 2.376, 5.962], [1.084, 0.961, 5.73], [5.212, 10.276, 5.646], [9.383, 9.387, 5.842], [8.182, 9.456, 11.416], [9.533, 5.615, 10.962], [4.452, 7.818, 9.544], [1.238, 4.073, 5.828], [2.177, 0.593, 8.44], [4.113, 4.438, 7.619], [5.459, 0.183, 9.542], [6.049, 7.687, 5.631], [3.222, 5.978, 11.2], [2.629, 0.649, 5.25], [8.212, 9.418, 9.818], [8.04, 1.819, 11.836], [6.734, 9.429, 7.632], [9.28, 9.691, 7.447], [1.032, 0.646, 7.318], [6.774, 1.929, 10.882], [2.852, 1.94, 11.985], [2.298, 9.865, 9.464], [10.432, 10.447, 5.149], [4.257, 4.004, 6.061], [8.806, 0.392, 11.807], [5.58, 4.672, 14.026], [1.069, 7.081, 13.921], [8.968, 8.11, 11.905], [0.467, 5.274, 8.46], [5.299, 8.759, 12.51], [7.728, 5.817, 12.681], [7.613, 3.617, 15.209], [6.55, 6.152, 5.945], [4.878, 9.9, 22.599], [7.344, 8.481, 21.256], [2.328, 10.024, 22.712], [0.732, 10.172, 18.988], [3.418, 10.11, 18.762], [3.369, 3.033, 18.733], [4.562, 1.326, 18.478], [9.851, 10.052, 22.755], [9.18, 1.478, 22.402], [3.576, 9.082, 16.475], [-0.38, 8.381, 20.714], [6.742, 9.374, 12.108], [8.947, 4.815, 22.269], [0.744, 3.1, 18.968], [0.922, 4.882, 17.084], [8.759, 6.698, 19.088], [8.733, 8.203, 17.029], [8.721, 3.184, 18.848], [2.439, 6.682, 22.64], [7.368, 4.629, 21.085], [7.447, 3.396, 17.275], [-0.057, 3.14, 22.549], [7.813, 6.507, 22.73], [6.099, 10.086, 21.029], [5.863, 3.001, 18.431], [4.751, 8.447, 20.488], [4.755, 5.035, 20.563], [4.548, 10.376, 15.301], [4.908, 1.425, 20.793], [4.58, 8.438, 18.428], [3.583, 8.364, 22.15], [1.273, 3.136, 21.023], [7.428, 10.08, 17.193], [2.096, 8.391, 20.736], [0.984, 10.087, 21.106], [3.245, 1.261, 16.802], [3.635, 1.178, 22.403], [9.812, 1.45, 18.602], [3.559, 6.686, 17.854], [9.005, 8.156, 22.307], [-0.247, 6.567, 22.611], [0.793, 6.562, 18.984], [2.173, 4.929, 20.796], [-0.423, 1.314, 20.689], [5.16, 1.868, 23.411], [4.57, 4.703, 18.457], [5.769, 0.718, 16.683], [8.03, 3.087, 23.111], [6.309, 6.456, 21.213], [2.078, 3.122, 16.971], [7.418, 0.997, 21.681], [8.337, 1.512, 16.998], [3.702, 5.065, 22.304], [7.362, 6.679, 17.588], [0.572, 1.449, 17.035], [1.061, 8.261, 17.284], [2.117, 6.612, 15.119], [2.859, 3.142, 22.474], [10.066, 7.155, 14.498], [3.574, 4.445, 16.608], [1.568, 8.517, 13.33], [4.931, 6.894, 22.587], [2.113, 1.273, 20.882], [1.066, 6.591, 21.042], [10.02, 4.876, 18.626], [6.119, 8.386, 17.092], [5.391, 4.42, 23.091], [-0.335, 4.865, 20.69], [1.874, 10.178, 17.234], [8.769, 10.105, 18.704], [10.018, 8.327, 18.613], [6.22, 2.934, 22.171], [1.78, 6.552, 17.104], [4.713, 1.819, 14.323], [0.53, 0.598, 13.191], [2.87, 2.019, 13.768], [1.746, 2.79, 14.966], [0.774, 9.98, 15.427], [6.04, 5.15, 17.048], [6.032, 10.246, 18.983], [7.331, 6.814, 15.32], [4.117, 9.528, 11.794], [5.999, 6.732, 19.113], [9.055, 3.005, 11.387], [6.134, 2.9, 14.146], [8.696, 8.129, 15.12], [4.504, 6.306, 15.331], [8.614, 5.059, 17.166], [4.036, 9.589, 9.965], [9.734, 1.377, 14.848], [7.365, 5.282, 14.343], [2.895, 0.144, 14.152]]}, "run_times": ["melt and quench of 2 cells with the learned potential PET-MAD, 64 runs (164 atoms): 2,254 to 5,695 s each on 4 vCPUs (AMD EPYC, Intel Xeon).", "r²SCAN relaxation, 128 runs (164 atoms): 129 to 1,368 s each on 16 vCPUs (AMD EPYC, Intel Xeon).", "HSE06 single point, 4 runs (164 atoms): 398 to 776 s each on 16 vCPUs (AMD EPYC)."]}